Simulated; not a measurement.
{"reaction": "SiF3(OEt) → SiHF3 + MeCHO", "what": "β-Hydride elimination from OEt in ethoxytrifluorosilane, in the gas", "ligands": {"OEt": "ethoxo"}, "about": "Each species is calculated as one uncharged molecule in vacuum, in its lowest form found, whatever its form in a real solid, liquid or vapour. Molecules are chosen to fill series, and some have never been made.", "series": ["β-Hydride elimination from X in SiF3X, in the gas", "β-Hydride elimination from OEt in Si(OEt)Z3, in the gas"], "method": {"program": "The DFT code, in Gaussian basis sets, with all electrons and scalar relativity (X2C).", "structures": "Shapes, conformers and spins were searched with the learned potential OrbMol-v2. The lowest few of each spin were then relaxed in PBE0-D3(BJ), which also gave the harmonic vibrations. That used x2c-TZVPPall on C and H, and the energies' basis on other atoms.", "energies": "Single points on those structures, each with a search for lower electronic states, in x2c-TZVPPall (quadruple zeta from K on) with added diffuse functions, and with no counterpoise correction. Open shells are unrestricted, and so is a singlet where that lowers it. Each species has the spin that is lowest in ωB97M-V, which is the main method. ωB97M(2) is a double hybrid.", "CCSD(T)": "On restricted Hartree–Fock orbitals, in x2c-TZVPPall, plus MP2's change on going to x2c-QZVPPall with added diffuse functions. Hf to Hg instead have cc-pwCVTZ-PP and cc-pwCVQZ-PP, with core potentials. The valence is correlated, with any shells just under it, and the rest is frozen. It isn't extrapolated to a complete basis.", "thermal_terms": "An ideal gas at 1 bar, of rigid rotors with PBE0-D3(BJ)'s unscaled harmonic vibrations. The entropy of modes under about 100 cm⁻¹ is damped by Grimme's formula. Only one conformer counts, so entropies and free energies of floppy molecules are rough. All the methods share these terms, and the spin–orbit shift.", "charges_and_bond_orders": "Intrinsic charges and spin populations come from the DFT code's own form of intrinsic atomic orbitals, and bond orders are Wiberg–Mayer indices in similar orbitals.", "spin_orbit_coupling": "Only degenerate radicals' first-order lowering is counted, from their PBE0 orbitals, or for a free atom from the DFT code's built-in PBE atom."}, "check_against_measurements": "This kind of step is unchecked, as the check had no such case. On 16 measured enthalpies of reductive elimination (of H2, CH4, SiH4 or a halogen, mostly from groups 13 and 14), ωB97M-V is off by a mean of 11 kJ/mol (3.7%), and passes the marks that were set beforehand.", "check_of_the_search": "Of 139 random reactions that were searched again, with 2.5 times the effort and other random starts, 0 of 263 species and 2 of 32 saddles came out over 4 kJ/mol lower. The largest fall in a barrier was 41 kJ/mol (13%). The reaction enthalpies moved by a mean of 0.1 kJ/mol (0.04%). That leaves out 1 whose repeat hadn't ended.", "products_less_reactants": {"enthalpy_at_298_K_kJ_per_mol": {"ωB97M-V": 176.9, "PBE0-D3(BJ)": 179.6, "r²SCAN-D4": 179.9, "ωB97M(2)": 174.0, "CCSD(T)": 178.4}, "agreement": "The 5 values agree on its sign. They span 6 kJ/mol, or 3% of ωB97M-V's.", "its_parts_kJ_per_mol": {"ωB97M-V electronic energy": 194.8, "spin–orbit shift": 0.0, "PBE0-D3(BJ) zero-point energy": -19.6, "heating to 298 K": 1.6}, "PBE0-D3(BJ)_entropy_at_298_K_J_per_mol_K": 163, "ωB97M-V_Gibbs_energy_at_1_bar_kJ_per_mol": {"298 K": 128, "500 K": 93, "700 K": 58}, "D3(BJ)_dispersion's_part_of_PBE0's_value_kJ_per_mol": 6.9}, "barrier": {"path": "One step, in the reactant's spin, in which a hydrogen moves from the ligand's β carbon to the centre, through a four-membered ring. No other mechanism was searched, and one may be faster.", "search": "It's the lowest found in 16 tries with the learned potential OrbMol-v2, refined in PBE0-D3(BJ). It was followed downhill to both sides in PBE0-D3(BJ) too.", "check_against_measurements": "This reaction counts as unchecked, as the check had too few cases like it. A check on 9 measured activation energies (of β-hydride elimination from alkyls of B, Al and Ga, and of the decay of SiH4, Si2H6 and GeH4) missed its marks, as only 5 gave a saddle in PBE0. With ωB97M-V added for such saddles, 9 of the same cases give one, and ωB97M-V is off by a mean of 10 kJ/mol (6.3%), and most on Si2H6, whose saddle lies under its products. Its changes between like molecules are 83% off, and too few are clear for a verdict.", "from_the_separate_reactants_to_the_saddle_without_tunnelling": {"enthalpy_at_298_K_kJ_per_mol": {"ωB97M-V": 303.5, "PBE0-D3(BJ)": 295.5, "r²SCAN-D4": 288.2, "ωB97M(2)": 310.1, "CCSD(T)": 318.1}, "agreement": "The 5 values agree on its sign. They span 30 kJ/mol, or 10% of ωB97M-V's.", "its_parts_kJ_per_mol": {"ωB97M-V electronic energy": 319.7, "spin–orbit shift": 0.0, "PBE0-D3(BJ) zero-point energy": -14.8, "heating to 298 K": -1.4}, "PBE0-D3(BJ)_entropy_at_298_K_J_per_mol_K": -6, "ωB97M-V_Gibbs_energy_at_1_bar_kJ_per_mol": {"298 K": 305, "500 K": 306, "700 K": 306}, "D3(BJ)_dispersion's_part_of_PBE0's_value_kJ_per_mol": -1.6}, "saddle_in_PBE0-D3(BJ)": {"imaginary_wavenumber_cm⁻¹": 505, "breaking": [{"bond": "C–H", "length_Å": 1.664, "order": 0.25}, {"bond": "Si–O", "length_Å": 1.923, "order": 0.35}], "forming": [{"bond": "Si–H", "length_Å": 1.567, "order": 0.52}], "moving_hydrogen's_intrinsic_charge_e": -0.16, "centre's_intrinsic_charge_e": 1.9, "atoms_Å": "Si 0.000 0.000 0.000; F 0.809 1.196 -0.643; F -0.317 0.681 1.424; F -1.490 -0.273 -0.458; C 2.442 -2.335 -0.510; C 1.012 -1.964 -0.642; O 0.627 -1.075 -1.466; H 2.645 -2.831 0.438; H 3.089 -1.474 -0.660; H 2.633 -3.055 -1.315; H 0.764 -1.128 0.775; H 0.292 -2.719 -0.289"}}, "rates": {"method": "Transition-state theory for this one path, with no tunnelling or recrossing. It's capped where the step or its reverse would outrun the collisions of hard spheres 5 Å across. It's the forward rate alone, in the high-pressure limit, so a small molecule at a reactor's pressure can be far slower, and a surface far faster. The rates aren't checked against measurements, and an error of 10 kJ/mol changes one 8-fold at 300 °C. The methods share their entropies, whose error can be tenfold too, and isn't in the spread.", "200 °C": {"log10_of_the_rate_per_s": {"ωB97M-V": -20.7, "PBE0-D3(BJ)": -19.9, "r²SCAN-D4": -19.1, "ωB97M(2)": -21.5, "CCSD(T)": -22.4}, "spread_across_methods_in_powers_of_ten": 3.3, "in_ωB97M-V": {"set_by": "the saddle", "ΔH_kJ_per_mol": 303, "log10_of_the_prefactor_of_exp(−ΔH/RT)_per_s": 12.7}}, "300 °C": {"log10_of_the_rate_per_s": {"ωB97M-V": -14.8, "PBE0-D3(BJ)": -14.1, "r²SCAN-D4": -13.4, "ωB97M(2)": -15.4, "CCSD(T)": -16.1}, "spread_across_methods_in_powers_of_ten": 2.7, "in_ωB97M-V": {"set_by": "the saddle", "ΔH_kJ_per_mol": 303, "log10_of_the_prefactor_of_exp(−ΔH/RT)_per_s": 12.9}}, "400 °C": {"log10_of_the_rate_per_s": {"ωB97M-V": -10.6, "PBE0-D3(BJ)": -9.9, "r²SCAN-D4": -9.4, "ωB97M(2)": -11.1, "CCSD(T)": -11.7}, "spread_across_methods_in_powers_of_ten": 2.3, "in_ωB97M-V": {"set_by": "the saddle", "ΔH_kJ_per_mol": 303, "log10_of_the_prefactor_of_exp(−ΔH/RT)_per_s": 12.9}}}, "species": [{"species": "SiF3(OEt)", "name": "ethoxytrifluorosilane", "formula": "C2H5F3OSi", "spin": "singlet", "starts_relaxed": {"by the learned potential": 24, "by DFT, until clearly higher": 2}, "in_PBE0-D3(BJ)": {"bonds_to_the_centre": [{"ligand": "F", "count": 3, "distances_Å": {"Si–F": 1.574}, "bond_order": 0.68, "relaxed_force_constant_N_per_m": 584, "ligand's_intrinsic_charge_e": -0.55}, {"ligand": "OEt", "count": 1, "distances_Å": {"Si–O": 1.595}, "bond_order": 0.83, "relaxed_force_constant_N_per_m": 567, "ligand's_intrinsic_charge_e": -0.42}], "angles_degrees": {"F–Si–F": [107, 109], "F–Si–O": [108, 112]}, "centre's_charge_e": {"intrinsic": 2.08, "Bader": 3.33}, "dipole_moment_D": 2.68, "highest_filled_level_eV": -9.2, "orbital_gap_eV": 8.88, "zero_point_energy_kJ_per_mol": 212.3, "entropy_at_298_K_J_per_mol_K": 377, "strongest_harmonic_infrared_bands_[cm⁻¹,km/mol]": [[887, 72], [978, 204], [1004, 198], [1024, 64], [1176, 489]], "atoms_Å": "Si 0.000 0.000 0.000; F -0.207 0.288 -1.533; F -0.732 1.157 0.777; F 1.531 0.077 0.320; C -1.923 -3.349 0.791; C -1.868 -1.930 0.292; O -0.532 -1.444 0.421; H -1.624 -3.399 1.839; H -1.255 -3.986 0.210; H -2.939 -3.737 0.701; H -2.170 -1.876 -0.759; H -2.540 -1.289 0.870"}}, {"species": "SiHF3", "name": "trifluorosilane", "formula": "HF3Si", "spin": "singlet", "starts_relaxed": {"by the learned potential": 16, "by DFT, until clearly higher": 3}, "in_PBE0-D3(BJ)": {"bonds_to_the_centre": [{"ligand": "H", "count": 1, "distances_Å": {"Si–H": 1.46}, "bond_order": 0.88, "relaxed_force_constant_N_per_m": 318, "ligand's_intrinsic_charge_e": -0.18}, {"ligand": "F", "count": 3, "distances_Å": {"Si–F": 1.573}, "bond_order": 0.69, "relaxed_force_constant_N_per_m": 591, "ligand's_intrinsic_charge_e": -0.55}], "angles_degrees": {"F–Si–F": [108], "F–Si–H": [111]}, "centre's_charge_e": {"intrinsic": 1.83, "Bader": 3.2}, "dipole_moment_D": 1.34, "highest_filled_level_eV": -11.26, "orbital_gap_eV": 11.25, "zero_point_energy_kJ_per_mol": 47.0, "entropy_at_298_K_J_per_mol_K": 278, "strongest_harmonic_infrared_bands_[cm⁻¹,km/mol]": [[414, 66], [828, 40], [849, 79], [992, 492], [2356, 57]], "atoms_Å": "Si 0.000 0.000 0.000; H 1.068 -0.788 -0.609; F 0.428 1.508 0.130; F -0.339 -0.542 1.437; F -1.306 -0.068 -0.873"}}, {"species": "MeCHO", "name": "acetaldehyde", "formula": "C2H4O", "smiles": "CC=O", "spin": "singlet"}], "run_times": ["search over shapes, conformers and spins, with the learned potential OrbMol-v2, 3 runs (5 to 12 atoms): 10 to 25 s each on 4 vCPUs (AMD EPYC).", "PBE0-D3(BJ) relaxations and vibrations, in the DFT code, 3 runs (5 to 12 atoms): 23 to 86 s each on 4 vCPUs (AMD EPYC).", "single points in four functionals, with PBE0's charges and bond orders, in the DFT code, 4 runs (5 to 12 atoms): 15 to 76 s each on 4 vCPUs (AMD EPYC).", "CCSD(T) in a triple-zeta basis, and MP2 in a quadruple-zeta one, in the DFT code, 2 runs (12 atoms): 53 to 77 s each on 16 vCPUs (AMD EPYC).", "CCSD(T) in a triple-zeta basis, and MP2 in a quadruple-zeta one, in the DFT code, 2 runs (5 to 7 atoms): 9 to 10 s each on 4 vCPUs (AMD EPYC).", "search for the saddle point, with the learned potential OrbMol-v2 (12 atoms): 117 s on 4 vCPUs (AMD EPYC).", "PBE0-D3(BJ) saddle search and vibrations, in the DFT code (12 atoms): 251 s on 4 vCPUs (AMD EPYC)."]}